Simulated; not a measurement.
{"series": "β-Hydride elimination from NMe2 in Hf(NMe2)3Z, in the gas", "what_changes": "the ligand Z, which stays", "about": "These values are gathered from the members' own records, and the series may have further members that aren't given here. A pair of members is compared in the methods that have both. The methods disagree on it if two put it in opposite orders, each by more than any stated margin, and it's otherwise too close to tell if one is within that margin. Signs are counted likewise. A percentage is null where the mean size is within the margin. Agreement between methods doesn't show that they're right.", "quantities": [{"quantity": "the reaction's enthalpy at 298 K, in kJ/mol", "methods_and_checks": ["Single points, in Gaussian bases, on PBE0-D3(BJ) structures, with shared vibrational and spin–orbit terms. CCSD(T) is in a triple-zeta basis, with MP2's correction to quadruple zeta. A member may never have been made. The check that follows covers only the members that are marked as within it. On 16 measured enthalpies of reductive elimination (of H2, CH4, SiH4 or a halogen, mostly from groups 13 and 14), ωB97M-V is off by a mean of 11 kJ/mol (3.7%), and passes the marks that were set beforehand."], "members": [{"member": "HfCp(NMe2)3 (Z = Cp)", "ωB97M-V": 178.1, "PBE0-D3(BJ)": 188.3, "r²SCAN-D4": 184.4, "ωB97M(2)": 182.2, "CCSD(T)": 181.6}, {"member": "Hf(MeCp)(NMe2)3 (Z = MeCp, methylcyclopentadienyl)", "ωB97M-V": 177.4, "PBE0-D3(BJ)": 188.2, "r²SCAN-D4": 183.8, "ωB97M(2)": 181.5, "CCSD(T)": 181.0}, {"member": "Hf(NMe2)4 (Z = NMe2, dimethylamido)", "ωB97M-V": 186.1, "PBE0-D3(BJ)": 198.2, "r²SCAN-D4": 192.2, "ωB97M(2)": 190.0, "CCSD(T)": 188.8}], "agreement": {"margin": 4.0, "all methods": {"on_each_member's_sign": {"agree": 3, "disagree": 0}, "on_each_pair's_order": {"agree": 2, "disagree": 0, "too_close_to_tell": 1}}, "PBE0-D3(BJ) against ωB97M-V": {"on_each_member's_sign": {"agree": 3, "disagree": 0}, "on_each_pair's_order": {"agree": 2, "disagree": 0, "too_close_to_tell": 1}, "mean_difference": 11.0, "mean_absolute_difference_as_percent_of_the_mean_size": 6.1, "mean_absolute_difference_in_changes_between_members_as_percent_of_their_mean_size": 21.8}, "r²SCAN-D4 against ωB97M-V": {"on_each_member's_sign": {"agree": 3, "disagree": 0}, "on_each_pair's_order": {"agree": 2, "disagree": 0, "too_close_to_tell": 1}, "mean_difference": 6.27, "mean_absolute_difference_as_percent_of_the_mean_size": 3.5, "mean_absolute_difference_in_changes_between_members_as_percent_of_their_mean_size": 3.4}, "ωB97M(2) against ωB97M-V": {"on_each_member's_sign": {"agree": 3, "disagree": 0}, "on_each_pair's_order": {"agree": 2, "disagree": 0, "too_close_to_tell": 1}, "mean_difference": 4.03, "mean_absolute_difference_as_percent_of_the_mean_size": 2.2, "mean_absolute_difference_in_changes_between_members_as_percent_of_their_mean_size": 2.3}, "CCSD(T) against ωB97M-V": {"on_each_member's_sign": {"agree": 3, "disagree": 0}, "on_each_pair's_order": {"agree": 2, "disagree": 0, "too_close_to_tell": 1}, "mean_difference": 3.27, "mean_absolute_difference_as_percent_of_the_mean_size": 1.8, "mean_absolute_difference_in_changes_between_members_as_percent_of_their_mean_size": 10.3}}}, {"quantity": "the saddle point's enthalpy over the separate reactants at 298 K, in kJ/mol", "methods_and_checks": ["Single points, in Gaussian bases, on PBE0-D3(BJ) structures, with shared vibrational and spin–orbit terms. CCSD(T) is in a triple-zeta basis, with MP2's correction to quadruple zeta. A member may never have been made. The check that follows covers only the members that are marked as within it. A check on 9 measured activation energies (of β-hydride elimination from alkyls of B, Al and Ga, and of the decay of SiH4, Si2H6 and GeH4) missed its marks, as only 5 gave a saddle in PBE0. With ωB97M-V added for such saddles, 9 of the same cases give one, and ωB97M-V is off by a mean of 10 kJ/mol (6.3%), and most on Si2H6, whose saddle lies under its products. Its changes between like molecules are 83% off, and too few are clear for a verdict."], "members": [{"member": "HfCp(NMe2)3 (Z = Cp)", "ωB97M-V": 184.9, "PBE0-D3(BJ)": 196.6, "r²SCAN-D4": 189.6, "ωB97M(2)": 186.8, "CCSD(T)": 188.1}, {"member": "Hf(MeCp)(NMe2)3 (Z = MeCp, methylcyclopentadienyl)", "ωB97M-V": 187.4, "PBE0-D3(BJ)": 200.1, "r²SCAN-D4": 193.4, "ωB97M(2)": 189.2, "CCSD(T)": 190.4}, {"member": "Hf(NMe2)4 (Z = NMe2, dimethylamido)", "note": "In enthalpy the saddle lies below the separate products, so parting those takes more than this barrier.", "ωB97M-V": 171.1, "PBE0-D3(BJ)": 180.9, "r²SCAN-D4": 170.4, "ωB97M(2)": 173.3, "CCSD(T)": 173.1}], "agreement": {"margin": 4.0, "all methods": {"on_each_member's_sign": {"agree": 3, "disagree": 0}, "on_each_pair's_order": {"agree": 2, "disagree": 0, "too_close_to_tell": 1}}, "PBE0-D3(BJ) against ωB97M-V": {"on_each_member's_sign": {"agree": 3, "disagree": 0}, "on_each_pair's_order": {"agree": 2, "disagree": 0, "too_close_to_tell": 1}, "mean_difference": 11.4, "mean_absolute_difference_as_percent_of_the_mean_size": 6.3, "mean_absolute_difference_in_changes_between_members_as_percent_of_their_mean_size": 17.8}, "r²SCAN-D4 against ωB97M-V": {"on_each_member's_sign": {"agree": 3, "disagree": 0}, "on_each_pair's_order": {"agree": 2, "disagree": 0, "too_close_to_tell": 1}, "mean_difference": 3.33, "mean_absolute_difference_as_percent_of_the_mean_size": 2.1, "mean_absolute_difference_in_changes_between_members_as_percent_of_their_mean_size": 41.1}, "ωB97M(2) against ωB97M-V": {"on_each_member's_sign": {"agree": 3, "disagree": 0}, "on_each_pair's_order": {"agree": 2, "disagree": 0, "too_close_to_tell": 1}, "mean_difference": 1.97, "mean_absolute_difference_as_percent_of_the_mean_size": 1.1, "mean_absolute_difference_in_changes_between_members_as_percent_of_their_mean_size": 2.5}, "CCSD(T) against ωB97M-V": {"on_each_member's_sign": {"agree": 3, "disagree": 0}, "on_each_pair's_order": {"agree": 2, "disagree": 0, "too_close_to_tell": 1}, "mean_difference": 2.73, "mean_absolute_difference_as_percent_of_the_mean_size": 1.5, "mean_absolute_difference_in_changes_between_members_as_percent_of_their_mean_size": 7.4}}}]}